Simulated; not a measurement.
{"formula": "EuTaO4", "space_group": "C2/c", "property": "Mössbauer parameters", "of": {"nucleus": "151Eu"}, "method": {"name": "r²SCAN", "program": "dft", "known_error": "In our tests its isomer shifts missed 26 measured ones by 1.3 mm/s on average, of a range of 14."}, "notes": ["The parameters are for atoms at rest. Velocities are for the γ ray of 21.54 keV. The coupling is eQVzz, for the ground level's tabulated quadrupole moment Q of +903 mb (Stone, IAEA, INDC(NDS)-0833, 2021).", "The isomer shift is against EuF₃, from the density at the nucleus by a straight line that is fitted to the measured shifts of 26 sites. It spreads the shifts of Eu(II) about half as widely again as they are measured. For Eu(III) it has held only in oxides and a fluoride. Beside Cl and Br, r²SCAN left that ion partly divalent, and its shift 4 mm/s too low. We haven't compared this nucleus's calculated couplings with measured ones.", "Spin–orbit coupling is left out, which can move the gradients at and beside Eu and Ta. In our tests it moved some heavy elements' by next to nothing, and Bi's in Bi₂Se₃ by over half.", "The gradients are those of the magnetic state, whose order, uneven filling of the orbitals or slight distortion can give a site a gradient or an asymmetry that the structure's symmetry forbids.", "The line was fitted to shifts from −13.6 to +0.8 mm/s, so one outside that range may be further off.", "The remaining notes are on the crystal's structure and ground state.", "r²SCAN puts Eu's filled 4f levels too high, which narrows the gap of a compound of divalent Eu or closes it, and its volume can be 5% too small. It also binds trivalent Eu too weakly, by about 0.6 eV for each Eu atom beyond its usual error, in our test against measurement.", "Beside the open 4f shell of trivalent Ce, Eu or Yb, the gap in r²SCAN usually opens at the 4f levels, and was 4 to 8 times too narrow in our tests on five oxides.", "r²SCAN can choose the wrong magnetic order, or give one to a crystal that really has none."], "caution": "The crystal's structure or ground state is in some doubt; see the notes after the results.", "values": {"sites": {"Eu": {"isomer_shift_mm_per_s": 1.6, "quadrupole_coupling_mm_per_s": null}}}, "structure": {"cell": {"a": 7.081, "b": 11.075, "c": 5.104, "beta": 130.32}, "sites": [["Eu", "4e", 0, 0.131, 0.25], ["Ta", "4e", 0, 0.6011, 0.25], ["O", "8f", 0.1551, 0.2904, 0.6639], ["O", "8f", 0.2373, 0.4695, 0.2049]], "relaxed_in": "r²SCAN", "starting_structure": "a calculated one from the Materials Project"}, "ground_state": {"method": "r²SCAN", "program": "dft", "energy_above_hull_meV_per_atom": 0, "magnetic_order": "ferromagnetic", "kind_of_order_is_decided_in_this_method": false}, "notes_on_the_results": {"notes": ["At Eu the calculation gives a quadrupole coupling eQVzz of +9.29 mm/s, from Vzz = +7.39 along c and η = 0.90, with Vzz in 10²¹ V/m².", "No quadrupole coupling is given as a value, since the f shell isn't half full, and this calculation can't be relied on for which of its orbitals are filled.", "No hyperfine field is given, since in our tests at Eu and Gd its contact part was 3 to 8 times the whole measured field.", "The remaining notes are on the crystal's structure and ground state.", "Its Eu has a moment of about 6 μB, which marks it as trivalent, or nearly so. The real trivalent ion has no moment in its ground state, since its orbital moment, which is left out here, cancels its spin. r²SCAN also puts its one empty majority-spin 4f level at or just above the Fermi level, which closes any real gap or makes it far too narrow.", "The magnetic order is undecided, since the lowest states are too close to rank with confidence.", "The gap depends on the order: in r²SCAN and on the same k-points, another state, with opposed spins and no net moment, has a gap that is 0.23 eV wider."]}, "run_times": {"this_property": ["r²SCAN single point with electric field gradients (12 atoms, 288 k-points, spin-polarised): 35 s on 16 vCPUs (AMD EPYC)."]}}